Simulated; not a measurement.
{"formula": "ReB2", "space_group": "P6_3/mmc", "property": "relaxed structure and ground state", "method": {"name": "r²SCANh", "program": "dft", "in_general": "The crystal is relaxed with density functional theory in a plane-wave PAW code, using r²SCANh, a hybrid of r²SCAN with a tenth of exact exchange, with spin. DFT starts from a learned potential's guess (PET-MAD or PET-OMat) where that lies near the starting structure, and from the starting structure too where the guess goes far. A few collinear magnetic orders are tried wherever a moment survives, and the relaxation keeps the starting symmetry unless such an order lowers it. All this is at 0 K, for perfectly ordered crystals, without zero-point energy, spin–orbit coupling, a Hubbard U or long-range dispersion forces. Here r²SCAN relaxes each crystal first and searches its magnetic orders. r²SCANh then relaxes it again on a coarser k-mesh, and its energy is corrected to the usual mesh by the change that r²SCAN shows between the two. That leaves an error of about 2 meV per atom in an insulator, and up to 20 in a metal. Where both functionals give a crystal no moments and a gap of over 0.15 eV, and r²SCAN shows that the coarser mesh displaces its structure, that is corrected in the same way."}, "notes": ["r²SCANh began from r²SCAN's result, and ran on a coarser k-mesh. Its energy is corrected to the usual mesh by the change that r²SCAN shows between the two, which in a metal leaves it uncertain by 5 to 20 meV per atom."], "values": {"volume_Å3_per_atom": 9.01, "density_g_per_cm3": 12.77, "formation_energy_eV_per_atom": -0.485, "band_gap_eV": 0.0, "magnetic_order": "none"}, "structure": {"cell": {"a": 2.894, "c": 7.452}, "sites": [["Re", "2c", "1/3", "2/3", 0.25], ["B", "4f", "1/3", "2/3", 0.5481]], "relaxed_in": "r²SCANh", "starting_structure": "a measured one from the Crystallography Open Database", "before_relaxation": {"space_group": "P6_3/mmc", "cell": {"a": 2.9, "c": 7.478}, "sites": [["Re", "2c", "1/3", "2/3", 0.25], ["B", "4f", "1/3", "2/3", 0.548]]}}, "measured": ["Measured at an unlisted temperature: a = 2.900 Å and c = 7.478 Å (Acta Crystallographica, 1962; COD 2310090). The relaxed volume is 0.8% smaller. In the measured cell, the relaxed fractional coordinates put every atom within 0.01 Å of its measured place."], "notes_on_the_results": {"notes": ["Relaxed ReB₂: space group P6_3/mmc, 6 atoms in the primitive cell, 9.01 Å³ per atom, 12.77 g/cm³", "Neighbours: Re has 8 B (2 at 2.22 and 6 at 2.25 Å) and 6 Re at 2.89 Å. B has 3 B at 1.82 Å and 4 Re (1 at 2.22 and 3 at 2.25 Å).", "Formation energy: −0.485 eV per atom, from hcp Re (space group P6_3/mmc) and α-rhombohedral B (space group R-3m).", "Magnetism: no moments. No lower state with moments came from a search in r²SCAN, or from a start with high spins in r²SCANh.", "r²SCAN had relaxed the crystal to 9.07 Å³ per atom.", "Band gap (r²SCANh): none, so it is a metal."]}, "run_times": {"this_calculation": ["r²SCAN single point, 7 runs (6 atoms): from 2 s (324 k-points) to 9 s (720 k-points, spin-polarised, light settings) on 4 vCPUs (AMD EPYC), summing to 40 s.", "r²SCAN relaxation, 2 runs (6 atoms): 12 s (2,023 k-points, 4 steps) and 16 s (845 k-points, 5 steps) on 4 vCPUs (AMD EPYC).", "r²SCANh single point, 3 runs (6 atoms, 324 k-points): from 16 s to 76 s (spin-polarised) on 16 vCPUs (AMD EPYC), summing to 1.9 min.", "r²SCANh relaxation (6 atoms, 324 k-points, 5 steps): 41 s on 16 vCPUs (AMD EPYC).", "Together these used 46 vCPU-minutes."]}}